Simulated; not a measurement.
{"formula": "SrZnAsBr", "space_group": "R-3m", "property": "effective masses", "method": {"name": "r²SCAN+rVV10 without spin–orbit coupling or phonons, as the bare bands' conductivity masses, averaged over each edge's carriers at 300 K", "program": "The DFT code and BoltzTraP2 26.3.1", "known_error": "In our tests against HSE06 with spin–orbit coupling, r²SCAN's mean masses were 8% off for the electrons of 12 semiconductors and 13% off for the holes of nine, which were mostly too light."}, "notes": ["A carrier's mass is the harmonic mean over directions.", "The distance to the next band is the least at one k-point, among the states within 0.1 eV of the edge.", "Spin–orbit coupling splits a degenerate valence top, and can make the holes' density-of-states mass lighter.", "Values are capped at 50 mₑ. A heavier mass is only rough, and the interpolation's noise can make it far too light.", "Coordinates of k are in the reciprocal axes of the conventional cell."], "caution": "The crystal's structure or ground state is in some doubt; see the notes after the results.", "structure": {"cell": {"a": 4.266, "c": 41.051}, "sites": [["Sr", "6c", 0, 0, 0.0876], ["Zn", "6c", 0, 0, 0.3107], ["As", "6c", 0, 0, 0.3733], ["Br", "6c", 0, 0, 0.2041]], "relaxed_in": "r²SCAN+rVV10", "starting_structure": "a calculated one from the Alexandria database"}, "values": {"electron_mass_mₑ": 0.15, "electron_masses_by_direction_mₑ": {"in the ab plane": 0.1, "along c": "over 50"}, "electron_density_of_states_mass_mₑ": 0.46, "effective_density_of_conduction_states_at_300_K_per_cm3": 7.8e+18, "conduction_bottom_at": "zone-boundary point k = (0, 0, 1.5)", "distance_to_the_next_conduction_band_eV": 1.01, "hole_mass_mₑ": 0.81, "hole_masses_by_direction_mₑ": {"in the ab plane": 0.54, "along c": "over 50"}, "hole_density_of_states_mass_mₑ": 2.1, "effective_density_of_valence_states_at_300_K_per_cm3": 7.4e+19, "valence_top_at": "Γ", "distance_to_the_next_valence_band_eV": 0.0}, "ground_state": {"method": "r²SCAN+rVV10", "program": "dft", "energy_above_hull_meV_per_atom": 44, "magnetic_order": "none"}, "notes_on_the_results": {"notes": ["The conduction band comes within 0.02 eV of its bottom at Γ too.", "Electrons, whose edge lies at the zone-boundary point k = (0, 0, 1.5): 0.10 mₑ in the ab plane and over 41000 along c, with a harmonic mean of 0.15. Their band comes within 0.02 eV of that edge at Γ, where the gap counts as direct. Their density-of-states mass, with all bands and valleys, is 0.46 mₑ. At the edge's own wavevector, the next band lies 1.17 eV higher. Among the states within 0.1 eV of the edge, that vertical distance falls to about 1.01 eV.", "Holes, whose edge lies at Γ: 0.54 mₑ in the ab plane and 200 along c, with a harmonic mean of 0.81. Their density-of-states mass, with all bands and valleys, is 2.06 mₑ. Two bands meet at the edge, to within 5 meV.", "The remaining notes are on the crystal's structure and ground state.", "At its size, the gap in r²SCAN+rVV10 is typically 20 to 40% too narrow, by our tests, and can be under half the real one."]}, "run_times": {"this_property": ["r²SCAN+rVV10 single point with band energies, 2 runs (8 atoms, 121 k-points): 8 s (bands at 1 k-point) and 15 s (bands at 30 k-points) on 4 vCPUs (Intel Xeon).", "r²SCAN+rVV10 single point with band energies, 5 runs (8 atoms, 121 k-points): from 8 s (bands at 118 k-points) to 30 s (bands at 320 k-points) on 16 vCPUs (Intel Xeon), summing to 86 s.", "BoltzTraP2, band interpolation and Boltzmann transport (8 atoms, 4 bands, 390 irreducible k-points): 10 s on 4 vCPUs (Intel Xeon).", "Together these used 25 vCPU-minutes."]}}